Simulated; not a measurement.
{"formula": "LaLuO3", "space_group": "Pnma", "property": "core-level shift in X-ray photoemission", "of": {"line": "Lu 4d", "reference": "lutetium, in space group 194"}, "method": {"name": "r²SCAN without spin–orbit coupling, with a core electron taken out of one atom in a supercell of 40 atoms, and the valence electrons relaxed (ΔSCF). Our own script subtracts the reference crystal's result", "program": "VASP 6.6.1, with our DFT code and pydefect 0.10.1 for a charged supercell's images", "known_error": "We have set no line of Lu against a measurement, and it may miss by more than other elements' did. In our tests on 16 lines of oxides with a gap, 11 shifts were 0.4 to 1.5 eV above the measured ones, by 1.1 on average, and the others, which were Ti's and those of the narrow-gap Bi₂O₂Se, were up to 0.8 below them."}, "notes": ["The hole leaves the supercell charged. The screening part includes a correction of +0.56 eV for its periodic images, with the electrons' permittivity of 4.2 to 4.5 that our DFT code gives in r²SCAN.", "Counted from the valence band's top, as the known error's measurements of such crystals are too, a shift tells as much of that top as of the atom's charge. Counted from the Fermi level, as most spectra are, the line would lie higher by up to that top's real distance from the conduction band. The top is r²SCAN's, whose error differs between kinds of state, so a small shift between two crystals with unlike tops may be the functional's.", "The f states of Lu are treated as ordinary bands, without spin–orbit coupling or a correction for their correlation. If they lie at the valence band's top, the energy, which is counted from there, is less sure than usual.", "A positive shift is a higher binding energy than the reference's. The initial-state part is from the level's depth in the ground state, and the screening part is positive where the hole is screened less well than in the reference. Satellites, vibrations and surfaces are left out.", "The level's depth is from the crystal's own cell, and the screening part from two runs of the supercell with the same settings, with the hole and without. There the hole's atom is a species of its own, and the others may have softer PAW files.", "The reference was calculated at its structure as relaxed in r²SCAN.", "The remaining notes are on the crystal's structure and ground state.", "The gap in r²SCAN is typically 20 to 30% too narrow, by our tests."], "structure": {"cell": {"a": 6.009, "b": 8.373, "c": 5.818}, "sites": [["La", "4c", 0.0491, 0.25, 0.4856], ["Lu", "4a", 0, 0, 0], ["O", "4c", 0.4498, 0.25, 0.62], ["O", "8d", 0.1963, 0.5637, 0.6947]], "relaxed_in": "r²SCAN", "starting_structure": "a calculated one from the Materials Project"}, "values": {"binding_energy_shift_eV": -1.84, "initial_state_part_eV": -3.73, "screening_part_eV": 1.89, "counted_from": "the valence band's top", "reference_counted_from": "the Fermi level"}, "ground_state": {"method": "r²SCAN", "program": "our DFT code", "energy_above_hull_meV_per_atom": 0, "magnetic_order": "none"}, "notes_on_the_results": {"notes": ["Only the shift is given, since we have no measured line of the reference to set a scale."]}, "run_times": {"this_property": ["Our DFT code, r²SCAN DFPT permittivity and Born charges with their ground state (20 atoms, 36 k-points, further k-points of its own for the field's response): 15 s on 16 vCPUs (AMD EPYC).", "pydefect, image-charge correction: 2 s on 4 vCPUs (AMD EPYC).", "Its runs, timed or not, include those on its reference."]}}